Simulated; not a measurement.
{"formula": "HgIn2Se4", "space_group": "I-4", "property": "Bader charges", "method": {"name": "r²SCAN+rVV10, with Bader's analysis of the density", "program": "our DFT code", "known_error": "In our tests on over 100 crystals, our DFT code's and VASP's mean charges of an element differed by 0.01 e in the median, and by about 0.3 e at most, in perchlorates, where our DFT code's match a calculation with all the electrons."}, "notes": ["A Bader charge is not an oxidation state: in a salt it's usually smaller, and in an alloy it also counts how the atoms share the space.", "Our own script averages the atoms' charges, and gives any maximum of the density on a bond between two like atoms of a non-metal or metalloid to those atoms.", "The values leave out spin–orbit coupling.", "The remaining notes are on the crystal's structure and ground state.", "Without spin–orbit coupling, a narrow gap in r²SCAN+rVV10 of a compound of Sb, Te, Hg or Tl can be too wide as well as too narrow.", "With spin–orbit coupling a gap in r²SCAN+rVV10 is usually too narrow, so it needn't be nearer the real one than the gap without."], "values": {"mean_charges_e": {"Hg": 0.4, "In": 1.12, "Se": -0.66}, "mean_basin_volumes_Å3": {"Hg": 26.5, "In": 21.0, "Se": 32.8}}, "structure": {"cell": {"a": 5.877, "c": 11.575}, "sites": [["Hg", "2a", 0, 0, 0], ["In", "2b", 0, 0, 0.5], ["In", "2c", 0, 0.5, 0.25], ["Se", "8g", 0.2217, 0.2674, 0.639]], "relaxed_in": "r²SCAN+rVV10", "starting_structure": "a measured one from the Crystallography Open Database"}, "ground_state": {"method": "r²SCAN+rVV10", "program": "our DFT code", "energy_above_hull_meV_per_atom": 0, "magnetic_order": "none"}, "run_times": {"this_property": ["Our DFT code, r²SCAN+rVV10 single point with Bader charges (7 atoms, 200 k-points): 24 s on 4 vCPUs (AMD EPYC)."]}}